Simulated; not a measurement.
{"formula": "RuPd4Pt15", "space_group": "P4/mmm", "property": "Mössbauer parameters", "of": {"nucleus": "99Ru"}, "method": {"name": "r²SCAN", "program": "dft", "known_error": "In our tests its isomer shifts missed 11 measured ones by 0.06 mm/s on average, of a range of 1.9."}, "notes": ["The parameters are for atoms at rest. Velocities are for the γ ray of 89.4 keV. The coupling is eQVzz, for the excited level's tabulated quadrupole moment Q of +231 mb (Stone, IAEA, INDC(NDS)-0833, 2021).", "The hyperfine field rests on the calculated magnetic order, leaves out its orbital and dipolar parts, which can be as large, and isn't given as a value. In our tests on two oxides, with parallel spins, it was 0.9 and 2.9 times the measured one.", "The isomer shift is against Ru metal, from the density at the nucleus by a straight line that is fitted to the measured shifts of 11 sites. Four of those are complex ions, which we calculated in salts of our own choice. We haven't compared this nucleus's calculated couplings with measured ones.", "Spin–orbit coupling is left out, which can move the gradients at and beside Pt. In our tests it moved some heavy elements' by next to nothing, and Bi's in Bi₂Se₃ by over half.", "The gradients are those of the magnetic state, whose order, uneven filling of the orbitals or slight distortion can give a site a gradient or an asymmetry that the structure's symmetry forbids.", "The remaining notes are on the crystal's structure and ground state.", "The magnetic orders were compared without spin–orbit coupling, which is strong on Ru, and can change which is lowest.", "r²SCAN can give a metal moments that are too large, or that the real one lacks, and can choose the wrong order."], "caution": "Some of these results are doubtful; see the notes after them.", "values": {"sites": {"Ru": {"isomer_shift_mm_per_s": -0.39, "quadrupole_coupling_mm_per_s": 0.1, "Vzz_1e21_V_per_m2": 1.3, "asymmetry": 0.0, "Vzz_axis": "along c", "contact_hyperfine_field_T": null}}}, "structure": {"cell": {"a": 3.925, "c": 19.652}, "sites": [["Ru", "1a", 0, 0, 0], ["Pd", "2g", 0, 0, 0.1986], ["Pd", "2g", 0, 0, 0.3999], ["Pt", "1c", 0.5, 0.5, 0], ["Pt", "2e", 0, 0.5, 0.5], ["Pt", "2h", 0.5, 0.5, 0.1995], ["Pt", "2h", 0.5, 0.5, 0.3998], ["Pt", "4i", 0, 0.5, 0.098], ["Pt", "4i", 0, 0.5, 0.2997]], "relaxed_in": "r²SCAN", "starting_structure": "a calculated one from the Alexandria database"}, "ground_state": {"method": "r²SCAN", "program": "dft", "energy_above_hull_meV_per_atom": 4, "magnetic_order": "antiferromagnetic"}, "notes_on_the_results": {"notes": ["At Ru, a coarser mesh of k-points changes the quadrupole coupling by 0.01 mm/s.", "At Ru the calculation gives a contact hyperfine field of size 33.7 T.", "By Löwdin's projections, Ru's d orbitals hold 7.08 electrons, and dxy + dx²−y² − (dxz + dyz)/2 − dz² is +0.06, with z along the axis of Vzz. These counts move charge from anions to cations, so they compare only between sites with like neighbours, and to about 0.03 electron. A positive imbalance makes Vzz more positive, but uneven p orbitals, which aren't counted, often outweigh it."]}, "run_times": {"this_property": ["r²SCAN single point with electric field gradients, 2 runs (40 atoms, spin-polarised): 4.5 min (112 k-points) and 5.4 min (160 k-points) on 16 vCPUs (Intel Xeon).", "r²SCAN single point (40 atoms, 200 k-points, spin-polarised): 9.6 min on 16 vCPUs (Intel Xeon).", "Together these used 5.2 vCPU-hours."]}}